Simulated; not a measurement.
{"formula": "ZrPdAuGa", "space_group": "F-43m", "property": "orbital make-up of the electronic states", "method": {"name": "r²SCAN, with Löwdin's projections of the states", "program": "our DFT code", "known_error": "In our tests on 61 crystals, our DFT code and VASP agreed within 0.05 eV on a centre and 1 point on a share nine times in ten, but another choice of orbitals often changes a share by 10 to 60% of itself, and typically moves a centre by 0.1 eV, or by 0.3 for an early metal's d and 0.7 for a metal's p."}, "notes": ["Our DFT code projects the states on free atoms' orbitals, made orthogonal by Löwdin's method, and our own script averages over energy, so counts and shares are approximate.", "A shell's centre is the mean energy of the middle 80% of its filled states, over all its element's atoms, and its marks are the means around their 10% and 90% points. Its count includes its share of the bonds, so a formally empty shell has one too.", "Energies are from the Fermi level, and states are counted down to −12 eV, or −17 for Zr 4d, Ga 4s and Ga 4p. A shell may have gaps between its marks, so its centre is a mean and needn't be a level. Weight in a distant band can pull a mark far out, and the centre too.", "Densities of states are of both spins, and are converged to about 5%, except beside narrow peaks and in dips. Those at the Fermi level are averaged over about 0.1 eV, so beside a steep edge they take in its tail.", "The rest of the states lies in shells that aren't named, such as most elements' outer s, or in no orbital, as between the atoms. Most metals' empty p shells aren't projected on, so their neighbours' counts and shares take in part of that weight.", "These states are calculated without spin–orbit coupling, which would split Au 5d."], "values": {"filled_shells": {"Zr 4d": {"electrons_per_atom": 3.0, "centre_eV": -2.92, "lower_mark_eV": -6.4, "upper_mark_eV": -0.3}, "Pd 4d": {"electrons_per_atom": 9.3, "centre_eV": -3.34, "lower_mark_eV": -4.9, "upper_mark_eV": -1.8}, "Au 5d": {"electrons_per_atom": 9.5, "centre_eV": -5.51, "lower_mark_eV": -6.3, "upper_mark_eV": -3.6}, "Ga 4s": {"electrons_per_atom": 1.2, "centre_eV": -7.0, "lower_mark_eV": -8.9, "upper_mark_eV": -2.0}, "Ga 4p": {"electrons_per_atom": 2.5, "centre_eV": -3.37, "lower_mark_eV": -6.4, "upper_mark_eV": -0.6}}, "states_at_the_fermi_level_per_eV_per_atom": 0.39, "mean_states_per_eV_per_atom_in_ranges_from_the_fermi_level": {"−1.5 to 0 eV": 0.54, "−0.3 to 0 eV": 0.53, "0 to 0.3 eV": 0.32, "0 to 1.5 eV": 0.4}, "shares_at_the_fermi_level_percent": {"Zr 4d": 48, "Ga 4p": 20, "Pd 4d": 14, "Au 5d": 8, "Ga 4s": 2, "the rest": 9}, "states_at_the_fermi_level_per_eV_per_atom_of_its_element": {"Zr 4d": 0.74, "Pd 4d": 0.21, "Au 5d": 0.12, "Ga 4s": 0.026, "Ga 4p": 0.31}}, "structure": {"cell": {"a": 6.514}, "sites": [["Zr", "4a", 0, 0, 0], ["Pd", "4c", 0.25, 0.25, 0.25], ["Au", "4d", 0.75, 0.75, 0.75], ["Ga", "4b", 0.5, 0.5, 0.5]], "relaxed_in": "r²SCAN", "starting_structure": "a calculated one from the Alexandria database"}, "ground_state": {"method": "r²SCAN", "program": "our DFT code", "energy_above_hull_meV_per_atom": 109, "magnetic_order": "none"}, "notes_on_the_results": {"notes": ["Within 1.5 eV of the Fermi level the density of states, per eV and atom and averaged over about 0.1 eV, is highest (0.88) at the upper end of that range. Within 1.5 eV of the Fermi level it is lowest (0.25) at +0.55 eV."]}, "run_times": {"this_property": ["Our DFT code, r²SCAN single point with density of states (4 atoms, 10×10×10 k-mesh, 18×18×18 k-mesh for the density of states): 19 s on 4 vCPUs (AMD EPYC)."]}}